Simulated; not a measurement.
{"property": "hyperfine couplings of a paramagnetic defect, as ESR and ENDOR would see them", "host": "α-quartz SiO₂", "formula": "SiO2", "defect": "C on a site of O next to C on a site of Si", "symbol": "C_O–C_Si", "charge": 1, "spin_S": "1/2", "method": "Every coupling is calculated by DFT, and not measured, in the plane-wave PAW program VASP 6.6.1 (a patched build), with the tensors as in Szász, Hornos, Marsman and Gali (Phys. Rev. B 88, 075202). Each is under its method's name: the screened hybrid HSE06; DD-PBE0, an unscreened hybrid with a share of 1/ε∞ = 0.417 of exact exchange (with ε∞ from r²SCAN in our DFT code); the meta-GGA r²SCAN; or the GGA PBEsol. With less exact exchange a trapped carrier tends to spread further. The cell has 144 sites, on r²SCAN's lattice from our DFT code, with the Γ point alone, a cutoff of 400 eV and the PAW files C, O and Si_GW. The starting structure and the spin came from an earlier search over sites, shapes and spins, in r²SCAN and HSE06 in our DFT code. HSE06 relaxed it at that spin, aiming at forces under 0.05 eV/Å. Each method was then made self-consistent at that one structure and spin, from HSE06's orbitals. The contact term includes VASP's perturbative term for the core's polarisation at C and O, which VASP finds with a GGA's potential in every method. It leaves out the frozen core's polarisation at Si. The calculation is scalar-relativistic, with no spin–orbit coupling, and so has no g shift and no orbital term. It has no vibrations either. Nuclear spins, moments and abundances are from EasySpin's table, after Stone (IAEA INDC(NDS)-0658 and 0650).", "lab_check": "For nuclei other than transition-metal guests' own, the method passed its check against 73 measured couplings of 45 centres: HSE06's median error in a coupling's size was 7%, with 65 within 30%. DD-PBE0's was 7%, r²SCAN's 10% and PBEsol's 19%. HSE06's median error in 16 measured quadrupole couplings' sizes was 8%, and 58 of 71 centres had the point group of their source's model. Signs weren't checked, and many of the measured values were read from abstracts or from others' tables. Another 8 measured centres have no finished calculation.", "known_error": "In tests in HSE06 on a few centres, the largest coupling of the atom with the most spin changed by up to 7% in a cell twice as large (5 centres, in SiC, AlN, Si₃N₄ and HfO₂), by up to 3% with a higher cutoff and finer grids (9 centres), and by under 1% when relaxed further (10). In the first two of those tests, weaker couplings changed by up to 11% and 6%. All of those were at the Γ point. For five more centres in smaller cells of InGaZnO₄, In₂O₃ and ZnO, three of them at a mean-value point, the higher cutoff and finer grids changed none by over 4%. In narrower gaps the spin reaches further, and the errors are larger: for Se⁺ in Si, in PBEsol, 512 sites on a mesh changed the nearest Si's coupling by about 20%, and a weaker one by over a factor of two. Each PAW file was tested on a few small radicals or free ions, against all-electron X2C in PySCF in the same functional, with the coupling's operator by our own code. Each isotope below has VASP's error in a for the worst test with s-like spin, and for the worst with pure p or d spin, whose a comes from polarisation alone, where there was such a test. Those errors are percentages of the all-electron HSE06 value, and a positive one lies on the side away from zero. With p or d spin, much of r²SCAN's and PBEsol's difference from HSE06 in a is this error in the core's treatment, so b and the atoms' spins compare the functionals more fairly. The field gradients weren't tested in that way. Quadrupole couplings of B, Zn, Ga, Ge and In may be somewhat off. Searching 61 defects again, with three times the random moves, found a lower state at 7 of their 183 stable charges (4%).", "definitions": "Couplings are for H = S·A·I, with the state's whole spin S, and include the sign of the isotope's magnetic moment. The isotropic part a is the contact term. The axial part b is half of the dipolar principal value of largest size, so an axial tensor has a + 2b along its axis and a − b across it. At g = 2, 28.0 MHz splits a line by 1 mT. Vzz is the electric field gradient's principal value of largest size, and η is |Vxx − Vyy|/|Vzz|. In the methods other than HSE06, b and Vzz are from the principal values whose axes lie nearest to HSE06's. An atom's spin is the net spin, in electrons, of all the space that is nearer to it than to any other atom, so a vacancy's is shared among its neighbours. The parts by angular momentum are those within its PAW sphere, which misses much of a diffuse orbital and can take in some of a neighbour's. Places are in Å from the defect's middle. They and the axes are in the Cartesian frame of the primitive cell below. A small v is a vacancy.", "structure_in_HSE06": {"in_words": "One C lies 0.48 Å from a 4-fold site of Si, with 2 O at 1.28 Å and 1 C at 1.45 Å. One C lies between the sites, with 1 O at 1.33 Å, 1 C at 1.45 Å and 1 Si at 1.93 Å. A 2-fold site of O is empty, 1.86 Å from the C and 1.29 Å from the C. Those two atoms are 1.45 Å apart.", "atoms_as_element_x_y_z_spin": ["C -0.59 0.01 -0.84 0.10", "C -0.28 -0.26 0.55 0.58", "O -0.26 -0.76 -1.80 0.05", "O -1.30 1.05 -1.06 0.05", "O -1.36 -0.20 1.34 0.16", "Si 1.45 -0.35 1.40 0.01", "O 2.63 -0.44 0.32 0.00", "O 5.25 0.09 0.71 0.00"]}, "spin_on_all_atoms_by_element": {"HSE06": {"C": 0.68, "O": 0.3, "Si": 0.02}, "DD-PBE0": {"C": 0.7, "O": 0.28, "Si": 0.01}, "r²SCAN": {"C": 0.69, "O": 0.3, "Si": 0.01}, "PBEsol": {"C": 0.63, "O": 0.34, "Si": 0.02}}, "isotopes": {"¹³C": {"I": "1/2", "γ/2π_MHz/T": 10.708, "natural_abundance_percent": 1.07, "tests_on_radicals": {"with s-like spin": {"all_electron_a_in_HSE06_MHz": 288, "VASP's_error_percent": {"HSE06": 1, "r²SCAN": 9, "PBEsol": 5}}, "with pure p spin": {"all_electron_a_in_HSE06_MHz": 83.2, "VASP's_error_percent": {"HSE06": 5, "r²SCAN": 40, "PBEsol": 19}}, "VASP's_error_in_b_in_HSE06_percent": 3}}, "¹⁷O": {"I": "5/2", "γ/2π_MHz/T": -5.774, "Q_barn": -0.0256, "natural_abundance_percent": 0.038, "tests_on_radicals": {"with s-like spin": {"all_electron_a_in_HSE06_MHz": -275, "VASP's_error_percent": {"HSE06": 3, "r²SCAN": 15, "PBEsol": 6}}, "with pure p spin": {"all_electron_a_in_HSE06_MHz": -58.8, "VASP's_error_percent": {"HSE06": 5, "r²SCAN": 69, "PBEsol": 19}}, "VASP's_error_in_b_in_HSE06_percent": 2}}, "²⁹Si": {"I": "1/2", "γ/2π_MHz/T": -8.465, "natural_abundance_percent": 4.6832, "tests_on_radicals": {"with s-like spin": {"all_electron_a_in_HSE06_MHz": -416, "VASP's_error_percent": {"HSE06": 1, "r²SCAN": -5, "PBEsol": 2}}, "with pure p spin": {"all_electron_a_in_HSE06_MHz": -145, "VASP's_error_percent": {"HSE06": 3, "r²SCAN": -15, "PBEsol": 8}}, "VASP's_error_in_b_in_HSE06_percent": -1}}}, "about_the_shells": "No symmetry was imposed on the runs. The approximate point group has those of the crystal's operations that keep the nearby atoms within 0.07 Å (0.2 Å in a flexible network, if its bonds match), and the main spins and their couplings within 15%, in HSE06 or on a mesh if one was run. Spins and tensors are averaged over it, since the supercell and its k-point often have less symmetry than the defect. Where they split like nuclei by more than that, the group found is too low. A shell is the nuclei of one element that lie about as far from the defect's middle and whose principal values match within about 5% of the largest, by symmetry or by chance. Its values are their mean, and its place, neighbours and axis are those of one of them. Only the defect's own atoms, those with the most spin and the most strongly coupled are given, and none that lies nearly as close to the defect's image in the next cell. The values are for one frozen structure, whose spin can be gathered on fewer atoms than ESR finds. A real centre that hops or tunnels between like distortions shows their average, and one on another of the host's sites may differ.", "approximate_point_group": "C1", "shells": [{"nucleus": "¹³C", "count": 1, "role": "the defect's own and the one with the most spin in HSE06", "place_Å": "-0.28 -0.26 0.55", "neighbours": "1 O at 1.33 Å, 1 C at 1.45 Å and 1 Si at 1.93 Å", "spin_on_each_atom": {"HSE06": 0.583, "DD-PBE0": 0.617, "r²SCAN": 0.584, "PBEsol": 0.521}, "spin_in_its_sphere_in_HSE06": {"s": 0.022, "p": 0.307}, "isotropic_a_MHz": {"HSE06": 82.4, "DD-PBE0": 97.5, "r²SCAN": 130, "PBEsol": 57.4}, "core's_part_of_a_in_HSE06_MHz": -68.1, "axial_b_MHz": {"HSE06": 59.1, "DD-PBE0": 61.9, "r²SCAN": 62.1, "PBEsol": 52.3}, "principal_values_in_HSE06_MHz": [201, 24.1, 22.6], "axis_of_b_in_HSE06": "0.03 1.00 0.09"}, {"nucleus": "¹³C", "count": 1, "role": "the defect's own", "place_Å": "-0.59 0.01 -0.84", "from_the_nearest_atom_with_the_most_spin_Å": 1.45, "neighbours": "2 O at 1.28 Å and 1 C at 1.45 Å", "spin_on_each_atom": {"HSE06": 0.097, "DD-PBE0": 0.087, "r²SCAN": 0.104, "PBEsol": 0.112}, "spin_in_its_sphere_in_HSE06": {"s": -0.001, "p": 0.036}, "isotropic_a_MHz": {"HSE06": -16.6, "DD-PBE0": -21.9, "r²SCAN": -3.86, "PBEsol": -11.7}, "core's_part_of_a_in_HSE06_MHz": -9.02, "axial_b_MHz": {"HSE06": 8.39, "DD-PBE0": 7.04, "r²SCAN": 10.3, "PBEsol": 10.3}, "principal_values_in_HSE06_MHz": [-26.5, -23.4, 0.21], "axis_of_b_in_HSE06": "0.79 0.61 0.03"}, {"nucleus": "¹⁷O", "count": 1, "place_Å": "-1.36 -0.20 1.34", "from_the_nearest_atom_with_the_most_spin_Å": 1.33, "neighbours": "1 C at 1.33 Å and 1 Si at 1.67 Å", "spin_on_each_atom": {"HSE06": 0.16, "DD-PBE0": 0.153, "r²SCAN": 0.153, "PBEsol": 0.169}, "spin_in_its_sphere_in_HSE06": {"s": 0.003, "p": 0.129}, "isotropic_a_MHz": {"HSE06": -19.0, "DD-PBE0": -24.5, "r²SCAN": -30.9, "PBEsol": -8.2}, "core's_part_of_a_in_HSE06_MHz": 23.8, "axial_b_MHz": {"HSE06": -30.2, "DD-PBE0": -29.8, "r²SCAN": -29.0, "PBEsol": -30.1}, "principal_values_in_HSE06_MHz": [-79.5, 12.3, 10.1], "axis_of_b_in_HSE06": "-0.01 0.97 0.24", "quadrupole_coupling_eQVzz/h_MHz": {"HSE06": -9.53, "DD-PBE0": -9.8, "r²SCAN": -9.49, "PBEsol": -8.91}, "η_in_HSE06": 0.35}, {"nucleus": "²⁹Si", "count": 1, "place_Å": "1.45 -0.35 1.40", "from_the_nearest_atom_with_the_most_spin_Å": 1.93, "neighbours": "3 O at 1.60 to 1.62 Å and 1 C at 1.93 Å", "spin_on_each_atom": {"HSE06": 0.006, "DD-PBE0": 0.005, "r²SCAN": 0.003, "PBEsol": 0.01}, "spin_in_its_sphere_in_HSE06": {"s": -0.005, "p": -0.006, "d": 0.004}, "isotropic_a_MHz": {"HSE06": 43.1, "DD-PBE0": 49.2, "r²SCAN": 46.5, "PBEsol": 33.5}, "axial_b_MHz": {"HSE06": 1.7, "DD-PBE0": 2.02, "r²SCAN": 1.83, "PBEsol": 1.2}, "principal_values_in_HSE06_MHz": [46.5, 42.6, 40.1], "axis_of_b_in_HSE06": "0.89 -0.17 0.41"}, {"nucleus": "¹⁷O", "count": 1, "place_Å": "-1.30 1.05 -1.06", "from_the_nearest_atom_with_the_most_spin_Å": 2.31, "neighbours": "1 C at 1.28 Å and 1 Si at 1.70 Å", "spin_on_each_atom": {"HSE06": 0.052, "DD-PBE0": 0.049, "r²SCAN": 0.051, "PBEsol": 0.059}, "spin_in_its_sphere_in_HSE06": {"s": 0.003, "p": 0.04}, "isotropic_a_MHz": {"HSE06": -24.0, "DD-PBE0": -25.8, "r²SCAN": -27.9, "PBEsol": -20.0}, "core's_part_of_a_in_HSE06_MHz": 6.95, "axial_b_MHz": {"HSE06": -9.29, "DD-PBE0": -8.78, "r²SCAN": -9.23, "PBEsol": -10.0}, "principal_values_in_HSE06_MHz": [-42.6, -15.5, -14.0], "axis_of_b_in_HSE06": "0.90 0.33 0.27", "quadrupole_coupling_eQVzz/h_MHz": {"HSE06": -8.53, "DD-PBE0": -8.72, "r²SCAN": -8.37, "PBEsol": -8.09}, "η_in_HSE06": 0.68}, {"nucleus": "¹⁷O", "count": 1, "place_Å": "-0.26 -0.76 -1.80", "from_the_nearest_atom_with_the_most_spin_Å": 2.41, "neighbours": "1 C at 1.28 Å and 1 Si at 1.71 Å", "spin_on_each_atom": {"HSE06": 0.047, "DD-PBE0": 0.044, "r²SCAN": 0.045, "PBEsol": 0.055}, "spin_in_its_sphere_in_HSE06": {"s": 0.001, "p": 0.037}, "isotropic_a_MHz": {"HSE06": -7.35, "DD-PBE0": -9.16, "r²SCAN": -8.95, "PBEsol": -3.67}, "core's_part_of_a_in_HSE06_MHz": 6.87, "axial_b_MHz": {"HSE06": -9.47, "DD-PBE0": -8.97, "r²SCAN": -9.6, "PBEsol": -10.2}, "principal_values_in_HSE06_MHz": [-26.3, 3.0, 1.24], "axis_of_b_in_HSE06": "-0.60 -0.50 0.62", "quadrupole_coupling_eQVzz/h_MHz": {"HSE06": -8.32, "DD-PBE0": -8.51, "r²SCAN": -8.15, "PBEsol": -7.87}, "η_in_HSE06": 0.65}, {"nucleus": "¹⁷O", "count": 1, "place_Å": "1.38 -1.69 2.27", "from_the_nearest_atom_with_the_most_spin_Å": 2.79, "neighbours": "2 Si at 1.60 to 1.62 Å", "spin_on_each_atom": {"HSE06": 0.014, "DD-PBE0": 0.012, "r²SCAN": 0.016, "PBEsol": 0.019}, "spin_in_its_sphere_in_HSE06": {"p": 0.011}, "isotropic_a_MHz": {"HSE06": -3.08, "DD-PBE0": -3.35, "r²SCAN": -3.71, "PBEsol": -2.6}, "core's_part_of_a_in_HSE06_MHz": 1.88, "axial_b_MHz": {"HSE06": -2.67, "DD-PBE0": -2.43, "r²SCAN": -3.16, "PBEsol": -3.25}, "principal_values_in_HSE06_MHz": [-8.43, -0.51, -0.3], "axis_of_b_in_HSE06": "0.66 -0.09 0.74", "quadrupole_coupling_eQVzz/h_MHz": {"HSE06": -4.91, "DD-PBE0": -5.02, "r²SCAN": -4.66, "PBEsol": -4.61}, "η_in_HSE06": 0.36}, {"nucleus": "²⁹Si", "count": 1, "place_Å": "-2.13 1.94 -2.25", "from_the_nearest_atom_with_the_most_spin_Å": 4.01, "neighbours": "4 O at 1.59 to 1.70 Å", "spin_on_each_atom": {"HSE06": 0.003, "DD-PBE0": 0.003, "r²SCAN": 0.003, "PBEsol": 0.004}, "spin_in_its_sphere_in_HSE06": {"s": 0.001, "p": 0.001, "d": 0.001}, "isotropic_a_MHz": {"HSE06": -5.25, "DD-PBE0": -4.72, "r²SCAN": -5.98, "PBEsol": -6.16}, "axial_b_MHz": {"HSE06": -0.81, "DD-PBE0": -0.78, "r²SCAN": -0.85, "PBEsol": -0.86}, "principal_values_in_HSE06_MHz": [-6.88, -4.45, -4.43], "axis_of_b_in_HSE06": "0.18 -0.69 0.70"}], "agreement_between_methods": {"about": "Each is against HSE06. The overlap is 1 − Σ|s − s′|/Σ(|s| + |s′|) over all atoms, and is 1 where their spins are the same. The counts and the mean are over the shells above that have a principal value of 5 MHz or more in HSE06, and the mean is of the changes' sizes, in the principal value whose axis lies nearest to that of HSE06's largest.", "DD-PBE0": {"overlap_of_the_atoms'_spins": 0.97, "shells_with_the_same_sign_of_a": "8 of 8", "same_strongest_shell": true, "mean_change_in_the_largest_principal_value_percent": 8}, "r²SCAN": {"overlap_of_the_atoms'_spins": 0.99, "shells_with_the_same_sign_of_a": "8 of 8", "same_strongest_shell": true, "mean_change_in_the_largest_principal_value_percent": 17}, "PBEsol": {"overlap_of_the_atoms'_spins": 0.94, "shells_with_the_same_sign_of_a": "8 of 8", "same_strongest_shell": true, "mean_change_in_the_largest_principal_value_percent": 13}}, "host_crystal": {"space_group": "P3_221", "primitive_cell_Å": ["4.9192 0.0000 0.0000", "-2.4596 4.2602 0.0000", "0.0000 0.0000 5.4160"], "supercell_matrix": [[-2, 1, 0], [-2, -3, 0], [2, 1, 2]], "nearest_image_Å": 13}, "run_times": ["a rough start in PBEsol or PBEsol+U, an HSE06 relaxation, and the couplings in HSE06 and then in the three other methods, in VASP (144 atoms): 5,212 s on 16 vCPUs (Intel Xeon)."]}